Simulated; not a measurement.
{"formula": "Tm4RhIn", "space_group": "F-43m", "property": "electric field gradients and quadrupole couplings", "method": {"name": "r²SCAN", "program": "our DFT code", "known_error": "In our tests on 74 crystals, 83 quadrupole couplings of various elements lay typically 10% from the measured ones, and within 25% four times in five, though small ones can be far off."}, "notes": ["The gradients are for atoms at rest. Vzz is the tensor's principal value of largest size. A coupling is the size of eQVzz/h, for the isotope's tabulated quadrupole moment Q (Stone, IAEA, INDC(NDS)-0833, 2021). A site's number counts its element's sites in the structure's order.", "Spin–orbit coupling is left out, which can move the gradients at and beside In. In our tests it moved some heavy elements' by next to nothing, and Bi's in Bi₂Se₃ by over half.", "In our tests on five metals of lanthanides with 4f in the core, each relaxed in both codes, our DFT code's and VASP's gradients at atoms other than the lanthanide and Pt differed by up to a quarter, and small ones and their asymmetries by more.", "Any hyperfine field from the 4f moments of Tm is left out.", "The remaining notes are on the crystal's structure and ground state.", "Tm is calculated as trivalent, with its 4f electrons held in the core, so their moment and levels are left out. Its PAW file is pslibrary's, regenerated with an added f projector that was set by agreement with VASP."], "caution": "Some of these results are doubtful; see the notes after them.", "values": {"sites": {"Tm1": {"Vzz_1e21_V_per_m2": null}, "Tm2": {"Vzz_1e21_V_per_m2": null}, "Tm3": {"Vzz_1e21_V_per_m2": null}, "Rh": {"Vzz_1e21_V_per_m2": 10.7, "asymmetry": 0.0}, "In": {"Vzz_1e21_V_per_m2": 11.2, "asymmetry": 0.0, "Vzz_axis": "along ⟨111⟩", "isotope": "115In", "quadrupole_coupling_size_MHz": 208, "highest_NQR_line_MHz": 34.7}}}, "structure": {"cell": {"a": 13.387}, "sites": [["Tm", "16e", 0.0992, 0.0992, 0.0992], ["Tm", "24f", 0.3114, 0, 0], ["Tm", "24g", 0.5606, 0.25, 0.25], ["Rh", "16e", 0.8922, 0.8922, 0.8922], ["In", "16e", 0.3332, 0.3332, 0.3332]], "relaxed_in": "r²SCAN", "starting_structure": "a calculated one from the Materials Project"}, "ground_state": {"method": "r²SCAN", "program": "our DFT code", "energy_above_hull_meV_per_atom": 0, "magnetic_order_without_4f_moments": "none"}, "notes_on_the_results": {"notes": ["In 10²¹ V/m², Vzz comes out as −0.24 (asymmetry 0.00) at Tm1, +4.9 (asymmetry 0.70) at Tm2 and −11.7 (asymmetry 0.13) at Tm3. That isn't given as a value, since the 4f electrons are frozen as a round shell, which leaves out their own gradient.", "Among the atoms of In, Vzz lies along 4 different directions.", "By Löwdin's projections, In's p orbital along the axis of Vzz holds 0.73 electrons, and the two across it 0.92 each on average. These counts move charge from anions to cations, so they compare only between sites with like neighbours, and to about 0.03 electron. In our tests an imbalance of under 0.2 electron followed the gradient poorly.", "At Rh, a coarser mesh of k-points may change the gradient by up to a quarter, or by 0.04 × 10²¹ V/m² where it is small."]}, "run_times": {"this_property": ["Our DFT code, r²SCAN single point with electric field gradients, 2 runs (24 atoms): 26 s (6×6×6 k-mesh) and 33 s (7×7×7 k-mesh) on 16 vCPUs (AMD EPYC).", "Our DFT code, r²SCAN single point (24 atoms, 6×6×6 k-mesh): 39 s on 16 vCPUs (AMD EPYC).", "Together these used 26 vCPU-minutes."]}}